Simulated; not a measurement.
{"formula": "Ho5S7", "space_group": "C2/m", "property": "phonon-limited electrical resistivity", "method": {"name": "Harmonic phonons and their coupling to the electrons by linear response in r²SCAN, without spin–orbit coupling, and then the Boltzmann equation, whose result our own script scales to the converged plasma energy", "program": "our DFT code", "known_error": "In our tests it gave 0.35 to 1.6 times the measured resistivities of 37 compounds, and typically 0.85 times, but no crystal in those tests has 4f moments."}, "notes": ["The mesh of phonons stands for a supercell 11 Å wide. The electrons' smearing of 0.4 eV, with which the phonons were calculated, can hide a weak charge-density wave. For the sums over the Fermi surface, the phonons and their coupling were interpolated onto a much denser mesh.", "The resistivity that is given without an axis is the inverse of the conductivity's mean over directions, the mean free path is a mean too, and the plasma energy a root mean square.", "The 4f moments of Ho, which would scatter the carriers too, are left out.", "In our tests on 20 superconductors, λ in r²SCAN was typically 1.5 times the value inferred from experiment.", "The remaining notes are on the crystal's structure and ground state.", "Ho is calculated as trivalent, with its 4f electrons held in the core, so their moment and levels are left out. Its PAW file is pslibrary's, regenerated with an added f projector that was set by agreement with VASP."], "caution": "Some of these results are doubtful; see the notes after them.", "structure": {"cell": {"a": 12.746, "b": 3.776, "c": 11.529, "beta": 104.6}, "sites": [["Ho", "2a", 0, 0, 0], ["Ho", "4i", 0.1117, 0, 0.4214], ["Ho", "4i", 0.2999, 0, 0.1876], ["S", "2d", 0, 0.5, 0.5], ["S", "4i", 0.0416, 0, 0.7851], ["S", "4i", 0.2592, 0, 0.6471], ["S", "4i", 0.3411, 0, 0.9486]], "relaxed_in": "r²SCAN", "starting_structure": "a calculated one from the Materials Project"}, "values": {"resistivity_300K_microohm_cm": 74, "principal_resistivity_300K_microohm_cm": [34, 120, 330], "directions_of_principal_resistivity": ["along b", "at 8° to a", "at 22° to c"], "resistivity_rise_300K_percent_per_K": 0.36, "resistivity_77K_microohm_cm": 12, "resistivity_of_8nm_wire_along_best_of_three_axes_300K_microohm_cm": 57, "current_weighted_mean_free_path_300K_nm": 8.5, "drude_lifetime_300K_fs": 13, "electronic_thermal_conductivity_by_wiedemann_franz_300K_W_per_m_K": 9.9, "plasma_energy_eV": 2.2, "principal_plasma_energy_eV": [0.98, 1.6, 3.4], "directions_of_principal_plasma_energy": ["at 24° to c", "at 9° to a", "along b"], "root_mean_square_fermi_speed_1e6_m_per_s": 0.62, "states_of_both_spins_at_fermi_level_per_eV_per_atom": 0.11, "electron_phonon_coupling_lambda": 0.26, "transport_electron_phonon_coupling": 0.32, "phonon_energy_below_which_half_of_the_transport_coupling_lies_meV": 14, "phonon_energy_below_which_half_of_the_resistivity_at_77K_lies_meV": 12}, "ground_state": {"method": "r²SCAN", "program": "our DFT code", "energy_above_hull_meV_per_atom": 3, "magnetic_order_without_4f_moments": "none"}, "notes_on_the_results": {"notes": ["In μΩ cm, the resistivity is 1207 times the transport coupling, λ_tr, over the square of the plasma energy in eV, times 0.95 for how fully 300 K excites the phonons, and times 0.99 for the rest: the current favours the states that scatter least, and the bands change within kT of the Fermi level. The rise with temperature and the value at 77 K are by Ziman's formula, which at 77 K lay 10 to 80% above the full Boltzmann equation in our tests.", "The wire is a square one along b, the best of three directions at right angles, whose walls scatter every electron diffusely. Wires in other directions may differ: in our two tests on cubic metals, they gave up to 7% more in NiAl, and about twice as much in ReO₃.", "The mean free path isn't scaled to the converged plasma energy, and its convergence with the mesh for the Fermi surface wasn't checked. With an eighth of the points on the mesh for the Fermi surface, the resistivity comes out 2% lower, and changes by up to 3% along single directions, and the wire's differs by 1%. The full mesh's density of states is within 3% of the converged one. The phonons' own mesh wasn't refined. The phonons were calculated directly at none of the wavevectors that would double the primitive cell, so an instability there could be missed."]}, "run_times": {"this_property": ["Our DFT code, r²SCAN single point (12 atoms, 36 k-points): 8 s on 4 vCPUs (AMD EPYC).", "Our DFT code, r²SCAN single point (12 atoms, 400 k-points): 21 s on 16 vCPUs (Intel Xeon).", "Our DFT code, r²SCAN relaxation (12 atoms, 150 k-points, 4 steps): 11 s on 16 vCPUs (AMD EPYC).", "Our DFT code, r²SCAN DFPT electron–phonon coupling with its ground state, Boltzmann resistivity and Eliashberg equations (12 atoms, 135 k-points, 5-point q-mesh, 2,560-point fine k- and q-mesh): 1.8 h on 60 vCPUs (Intel Xeon).", "Together these used 109 vCPU-hours."]}}